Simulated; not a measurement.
{"formula": "Mo6Fe3RhN2", "space_group": "P2_1", "property": "orbital make-up of the electronic states", "method": {"name": "r²SCAN, with Löwdin's projections of the states", "program": "our DFT code", "known_error": "In our tests on 61 crystals, our DFT code and VASP agreed within 0.05 eV on a centre and 1 point on a share nine times in ten, but another choice of orbitals often changes a share by 10 to 60% of itself, and typically moves a centre by 0.1 eV, or by 0.3 for an early metal's d and 0.7 for a metal's p."}, "notes": ["Our DFT code projects the states on free atoms' orbitals, made orthogonal by Löwdin's method, and our own script averages over energy, so counts and shares are approximate.", "A shell's centre is the mean energy of the middle 80% of its filled states, over all its element's atoms, and its marks are the means around their 10% and 90% points. Its count includes its share of the bonds, so a formally empty shell has one too.", "What a shell has below the lowest energy that is counted, as in the 2s bands of N, O and F, is left out, so its count can be short.", "Energies are from the Fermi level, and states are counted down to −12 eV. A shell may have gaps between its marks, so its centre is a mean and needn't be a level. Weight in a distant band can pull a mark far out, and the centre too.", "Densities of states are of both spins, and are converged to about 5%, except beside narrow peaks and in dips. Those at the Fermi level are averaged over about 0.1 eV, so beside a steep edge they take in its tail.", "The rest of the states lies in shells that aren't named, such as most elements' outer s, or in no orbital, as between the atoms. Most metals' empty p shells aren't projected on, so their neighbours' counts and shares take in part of that weight.", "The remaining notes are on the crystal's structure and ground state.", "r²SCAN can give a metal moments that are too large, or that the real one lacks, and can choose the wrong order."], "values": {"filled_shells": {"Mo 4d": {"electrons_per_atom": 5.1, "centre_eV": -3.0, "lower_mark_eV": -6.3, "upper_mark_eV": -0.7}, "Fe 3d": {"electrons_per_atom": 6.6, "centre_eV": -2.93, "lower_mark_eV": -4.6, "upper_mark_eV": -0.8}, "Rh 4d": {"electrons_per_atom": 8.2, "centre_eV": -3.16, "lower_mark_eV": -4.9, "upper_mark_eV": -1.0}, "N 2p": {"electrons_per_atom": 4.0, "centre_eV": -6.46, "lower_mark_eV": -8.0, "upper_mark_eV": -3.3}}, "states_at_the_fermi_level_per_eV_per_atom": 0.66, "mean_states_per_eV_per_atom_in_ranges_from_the_fermi_level": {"−1.5 to 0 eV": 0.8, "−0.3 to 0 eV": 0.62, "0 to 0.3 eV": 0.61, "0 to 1.5 eV": 0.8}, "shares_at_the_fermi_level_percent": {"Mo 4d": 53, "Fe 3d": 30, "Rh 4d": 7, "N 2p": 3, "the rest": 7}, "states_at_the_fermi_level_per_eV_per_atom_of_its_element": {"Mo 4d": 0.7, "Fe 3d": 0.78, "Rh 4d": 0.54, "N 2p": 0.1}}, "structure": {"cell": {"a": 6.734, "b": 6.724, "c": 6.723, "beta": 89.45}, "sites": [["Mo", "2a", 0.0487, 0, 0.4581], ["Mo", "2a", 0.1299, 0.6727, 0.1992], ["Mo", "2a", 0.2075, 0.4248, 0.8695], ["Mo", "2a", 0.2929, 0.3288, 0.3784], ["Mo", "2a", 0.3824, 0.0847, 0.7036], ["Mo", "2a", 0.4531, 0.7499, 0.9519], ["Fe", "2a", 0.0745, 0.8068, 0.8148], ["Fe", "2a", 0.3191, 0.6979, 0.566], ["Fe", "2a", 0.4337, 0.948, 0.3218], ["Rh", "2a", 0.1832, 0.0614, 0.0668], ["N", "2a", 0.1232, 0.2478, 0.6295], ["N", "2a", 0.374, 0.4973, 0.1221]], "relaxed_in": "r²SCAN", "starting_structure": "a calculated one from the Materials Project"}, "ground_state": {"method": "r²SCAN", "program": "our DFT code", "energy_above_hull_meV_per_atom": 42, "magnetic_order": "ferromagnetic"}, "notes_on_the_results": {"notes": ["Within 1.5 eV of the Fermi level the density of states, per eV and atom and averaged over about 0.1 eV, is highest (1.01) at the upper end of that range. Within 1.5 eV of the Fermi level it is lowest (0.58) at +0.15 eV."]}, "run_times": {"this_property": ["Our DFT code, r²SCAN single point with density of states (24 atoms, 6×6×6 k-mesh, 10×10×10 k-mesh for the density of states, spin-polarised): 22 min on 16 vCPUs (Intel Xeon)."]}}